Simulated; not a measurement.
{"formula": "Sr2Mn3Sb2O2", "space_group": "I4/mmm", "property": "magnetic ground state among collinear orders", "method": {"name": "r²SCAN", "program": "dft", "known_error": "On metals of V to Ni other than oxides and halides in our tests, it told rightly whether a magnet has a net moment or is an antiferromagnet in 82 of 96, made strong magnets' net moments 14% too large on average, and gave moments to 13 of 22 that have no magnetic order."}, "notes": ["The moments are spins alone, and a site's is that within a sphere whose radius is about 0.4 of its atom's shortest bond.", "A label such as Mn1 counts that element's sites, in the structure's order.", "The values with spin–orbit coupling rest on a further run, with no atom moved and the spins started along c. All the others leave it out.", "r²SCAN can give a metal moments that are too large, or that the real one lacks, and can choose the wrong order.", "r²SCAN's large moments on Mn made several metals' volumes over 5% too large in our tests."], "caution": "Some of these results are doubtful; see the notes after them.", "structure": {"cell": {"a": 4.228, "c": 20.055}, "sites": [["Sr", "4e", 0, 0, 0.4199], ["Mn", "2a", 0, 0, 0], ["Mn", "4d", 0, 0.5, 0.25], ["Sb", "4e", 0, 0, 0.1648], ["O", "4c", 0, 0.5, 0]], "relaxed_in": "r²SCAN", "starting_structure": "a calculated one from the Materials Project"}, "values": {"magnetic_order": "antiferromagnetic", "kind_of_order_is_decided_in_this_method": true, "net_moment_μB_per_formula_unit": 0.0, "site_moments_μB": {"Mn1": [3.97, -3.97], "Mn2": [4.02, -4.02], "O": [0.07, -0.07]}, "with_spin_orbit": {"sizes_of_spin_moments_μB": {"Mn": 4.0}}, "without_it_on_the_same_k_points": {"sizes_of_spin_moments_μB": {"Mn": 4.0}}, "list_of_orders": [{"order": "the ground state's order (spins opposed in all of the Mn2–Mn2 pairs at 2.99 Å, none of the Mn1–Mn1 pairs at 4.23 Å and half of the Mn1–Mn2 pairs at 5.50 Å)", "energy_meV_per_magnetic_atom": -231}, {"order": "spins opposed in half of the Mn2–Mn2 pairs at 2.99 Å, all of the Mn1–Mn1 pairs at 4.23 Å and half of the Mn1–Mn2 pairs at 5.50 Å", "energy_meV_per_magnetic_atom": -164}, {"order": "spins opposed in half of the Mn2–Mn2 pairs at 2.99 Å, half of the Mn1–Mn1 pairs at 4.23 Å and 3/4 of the Mn1–Mn2 pairs at 5.50 Å", "energy_meV_per_magnetic_atom": -142}, {"order": "parallel spins", "energy_meV_per_magnetic_atom": 0}]}, "ground_state": {"method": "r²SCAN", "program": "dft", "energy_above_hull_meV_per_atom": 0}, "notes_on_the_results": {"notes": ["By their coarse meshes of k-points, the list's energies can be several meV off.", "Spins are opposed in all of the Mn2–Mn2 pairs at 2.99 Å and in none of the Mn1–Mn1 pairs at 4.23 Å. The spins form alternating (100) layers, 2.1 Å apart. The pairs that O bridges at over 140° are Mn–O–Mn at 4.23 Å (180°), all parallel.", "This is the lowest state found from seven collinear starts. The list's distances and energies, per Mn, are from rougher runs with fewer k-points, on the structure relaxed from parallel spins. With the two compared states relaxed and with the full k-points, this state lies 240 meV per Mn below parallel spins. The list leaves out further states, from −123 up.", "In its magnetic order, a distortion strains the crystal by up to 0.3% and shifts atoms by up to 0.01 Å, which is averaged out in the structure that is given."]}}